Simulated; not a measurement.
{"reaction": "WO2F2 → WO2F + F", "what": "Loss of F from difluorodioxotungsten as a radical, in the gas", "about": "Each species is calculated as one uncharged molecule in vacuum, in its lowest form found, whatever its form in a real solid, liquid or vapour. Molecules are chosen to fill series, and some have never been made.", "series": ["Loss of F from MO2F2 as a radical, in the gas", "Loss of X from WO2X2 as a radical, in the gas"], "method": {"program": "The DFT code, in Gaussian basis sets, with all electrons and scalar relativity (X2C).", "structures": "Shapes, conformers and spins were searched with the learned potential OrbMol-v2. The lowest few of each spin were then relaxed in PBE0-D3(BJ), which also gave the harmonic vibrations. That used x2c-TZVPPall on C and H, and the energies' basis on other atoms.", "energies": "Single points on those structures, each with a search for lower electronic states, in x2c-TZVPPall (quadruple zeta from K on) with added diffuse functions, and with no counterpoise correction. Open shells are unrestricted, and so is a singlet where that lowers it. Each species has the spin that is lowest in ωB97M-V, which is the main method. ωB97M(2) is a double hybrid. Its second-order term can fail badly for a partly filled d shell, above all in the first row.", "CCSD(T)": "On restricted Hartree–Fock orbitals, in x2c-TZVPPall, plus MP2's change on going to x2c-QZVPPall with added diffuse functions. Hf to Hg instead have cc-pwCVTZ-PP and cc-pwCVQZ-PP, with core potentials. The valence is correlated, with any shells just under it, and the rest is frozen. It isn't extrapolated to a complete basis.", "thermal_terms": "An ideal gas at 1 bar, of rigid rotors with PBE0-D3(BJ)'s unscaled harmonic vibrations. The entropy of modes under about 100 cm⁻¹ is damped by Grimme's formula. Only one conformer counts, so entropies and free energies of floppy molecules are rough. All the methods share these terms, and the spin–orbit shift.", "charges_and_bond_orders": "Intrinsic charges and spin populations come from the DFT code's own form of intrinsic atomic orbitals, and bond orders are Wiberg–Mayer indices in similar orbitals.", "spin_orbit_coupling": "Its shift is that of self-consistent two-component PBE0, in a triple-zeta basis with spin–orbit core potentials on heavy atoms. A light degenerate radical has its first-order lowering instead, and a free F, Cl or Br atom has its hydride's shift plus that lowering (an atom's from the DFT code's built-in PBE atom)."}, "check_against_measurements": "On 30 measured transition metals' bond enthalpies (nearly all to F, Cl or methyl, and none of them to Zr or Hf), ωB97M-V is off by a mean of 18 kJ/mol (4.8%), and passes the marks that were set beforehand. Its changes between like molecules are 23% off, and 47 of the 49 clear ones have the right sign. The other methods' mean errors are PBE0-D3(BJ) 3.7%, r²SCAN-D4 6.2%, ωB97M(2) 5.3%, CCSD(T) 3.8% on 25. CCSD(T)'s leaves out 1 case with a free Cu atom or opposed spins, withheld by a rule made after this check showed that such values can be far off.", "check_of_the_search": "Of 139 random reactions that were searched again, with 2.5 times the effort and other random starts, 0 of 263 species and 2 of 32 saddles came out over 4 kJ/mol lower. The largest fall in a barrier was 41 kJ/mol (13%). The reaction enthalpies moved by a mean of 0.1 kJ/mol (0.04%). That leaves out 1 whose repeat hadn't ended.", "products_less_reactants": {"enthalpy_at_298_K_kJ_per_mol": {"ωB97M-V": 577.0, "PBE0-D3(BJ)": 572.8, "r²SCAN-D4": 593.1, "ωB97M(2)": 579.2, "CCSD(T)": 578.6}, "agreement": "The 5 values agree on its sign. They span 20 kJ/mol, or 4% of ωB97M-V's.", "its_parts_kJ_per_mol": {"ωB97M-V electronic energy": 584.2, "spin–orbit shift": -3.0, "PBE0-D3(BJ) zero-point energy": -8.5, "heating to 298 K": 4.3}, "PBE0-D3(BJ)_entropy_at_298_K_J_per_mol_K": 154, "ωB97M-V_Gibbs_energy_at_1_bar_kJ_per_mol": {"298 K": 531, "500 K": 500, "700 K": 469}, "D3(BJ)_dispersion's_part_of_PBE0's_value_kJ_per_mol": 2.2}, "the_broken_bond_in_PBE0-D3(BJ)": {"ligand": "F", "distances_Å": {"W–F": 1.842}, "bond_order": 0.74, "relaxed_force_constant_N_per_m": 507, "ligand's_intrinsic_charge_e": -0.47, "ligand's_Bader_charge_e": -0.64, "electronic_energy_to_part_the_unrelaxed_fragments_kJ_per_mol": 597, "their_relaxation_afterwards_kJ_per_mol": {"the rest": -18, "the ligand": 0}}, "ceilings_on_the_rate": {"method": "A rough ceiling, as no path was searched: the equilibrium constant, times the rate at which the two products would rejoin if every collision of hard spheres 5 Å across did so, and at most kT/h. A barrier to rejoining, a change of spin or the need to line up makes the real rate lower, perhaps by powers of ten. It's the forward rate alone, in the high-pressure limit, so a small molecule at a reactor's pressure can be far slower, and a surface far faster. The rates aren't checked against measurements, and an error of 10 kJ/mol changes one 8-fold at 300 °C. The methods share their entropies, whose error can be tenfold too, and isn't in the spread.", "200 °C": {"log10_of_the_rate_per_s": {"ωB97M-V": -45.7, "PBE0-D3(BJ)": -45.3, "r²SCAN-D4": -47.5, "ωB97M(2)": -46.0, "CCSD(T)": -45.9}, "spread_across_methods_in_powers_of_ten": 2.2, "in_ωB97M-V": {"set_by": "the products' parting", "ΔH_kJ_per_mol": 578, "log10_of_the_prefactor_of_exp(−ΔH/RT)_per_s": 18.0}}, "300 °C": {"log10_of_the_rate_per_s": {"ωB97M-V": -34.6, "PBE0-D3(BJ)": -34.3, "r²SCAN-D4": -36.1, "ωB97M(2)": -34.8, "CCSD(T)": -34.8}, "spread_across_methods_in_powers_of_ten": 1.8, "in_ωB97M-V": {"set_by": "the products' parting", "ΔH_kJ_per_mol": 578, "log10_of_the_prefactor_of_exp(−ΔH/RT)_per_s": 18.0}}, "400 °C": {"log10_of_the_rate_per_s": {"ωB97M-V": -26.9, "PBE0-D3(BJ)": -26.5, "r²SCAN-D4": -28.1, "ωB97M(2)": -27.0, "CCSD(T)": -27.0}, "spread_across_methods_in_powers_of_ten": 1.6, "in_ωB97M-V": {"set_by": "the products' parting", "ΔH_kJ_per_mol": 578, "log10_of_the_prefactor_of_exp(−ΔH/RT)_per_s": 18.0}}}, "species": [{"species": "WO2F2", "name": "difluorodioxotungsten", "formula": "F2O2W", "spin": "singlet", "starts_relaxed": {"by the learned potential": 16, "by DFT, until clearly higher": 3}, "in_PBE0-D3(BJ)": {"bonds_to_the_centre": [{"ligand": "O", "count": 2, "distances_Å": {"W–O": 1.687}, "bond_order": 1.84, "relaxed_force_constant_N_per_m": 952, "ligand's_intrinsic_charge_e": -0.57}, {"ligand": "F", "count": 2, "distances_Å": {"W–F": 1.842}, "bond_order": 0.74, "relaxed_force_constant_N_per_m": 507, "ligand's_intrinsic_charge_e": -0.47}], "angles_degrees": {"F–W–F": [113], "F–W–O": [109], "O–W–O": [107]}, "centre's_charge_e": {"intrinsic": 2.09, "Bader": 3.02}, "dipole_moment_D": 1.71, "highest_filled_level_eV": -9.81, "orbital_gap_eV": 7.22, "zero_point_energy_kJ_per_mol": 29.1, "entropy_at_298_K_J_per_mol_K": 321, "strongest_harmonic_infrared_bands_[cm⁻¹,km/mol]": [[233, 10], [268, 20], [718, 224], [1035, 211], [1083, 61]], "atoms_Å": "W 0.000 0.000 0.000; O 0.428 -1.630 -0.074; O 0.058 0.594 -1.578; F 1.231 0.903 1.031; F -1.722 0.146 0.640"}}, {"species": "WO2F", "name": "fluorodioxotungsten", "formula": "FO2W", "spin": "doublet", "⟨S²⟩_in_ωB97M-V": 0.755, "starts_relaxed": {"by the learned potential": 16, "by DFT, until clearly higher": 5}, "in_PBE0-D3(BJ)": {"bonds_to_the_centre": [{"ligand": "O", "count": 2, "distances_Å": {"W–O": 1.693}, "bond_order": 1.89, "relaxed_force_constant_N_per_m": 911, "ligand's_intrinsic_charge_e": -0.58}, {"ligand": "F", "count": 1, "distances_Å": {"W–F": 1.859}, "bond_order": 0.71, "relaxed_force_constant_N_per_m": 460, "ligand's_intrinsic_charge_e": -0.51}], "angles_degrees": {"F–W–O": [120], "O–W–O": [110]}, "centre's_charge_e": {"intrinsic": 1.68, "Bader": 2.46}, "centre's_intrinsic_spin_population": 1.06, "dipole_moment_D": 2.22, "highest_filled_level_eV": -8.05, "orbital_gap_eV": 4.03, "zero_point_energy_kJ_per_mol": 20.7, "entropy_at_298_K_J_per_mol_K": 316, "strongest_harmonic_infrared_bands_[cm⁻¹,km/mol]": [[121, 18], [214, 6], [695, 108], [1016, 212], [1069, 57]], "atoms_Å": "W 0.000 0.000 0.000; O 0.532 0.566 -1.504; O 1.309 -0.587 0.899; F -1.660 -0.825 0.140"}}, {"species": "F", "name": "fluorine atom", "formula": "F", "smiles": "[F]", "spin": "doublet", "⟨S²⟩_in_ωB97M-V": 0.752}], "run_times": ["search over shapes, conformers and spins, with the learned potential OrbMol-v2, 2 runs (4 to 5 atoms): 14 to 17 s each on 4 vCPUs (AMD EPYC, Intel Xeon).", "PBE0-D3(BJ) relaxations and vibrations, in the DFT code, 3 runs (1 to 5 atoms): 4 to 680 s each on 4 vCPUs (AMD EPYC).", "single points in four functionals, with PBE0's charges and bond orders, in the DFT code, 3 runs (1 to 5 atoms): 3 to 87 s each on 4 vCPUs (AMD EPYC).", "PBE0 single points without and with spin–orbit coupling, in the DFT code, 3 runs (2 to 5 atoms): 3 to 35 s each on 4 vCPUs (AMD EPYC).", "CCSD(T) in a triple-zeta basis, and MP2 in a quadruple-zeta one, in the DFT code, 2 runs (4 to 5 atoms): 28 to 134 s each on 8 vCPUs (AMD EPYC).", "CCSD(T) in a triple-zeta basis, and MP2 in a quadruple-zeta one, in the DFT code (1 atoms): 4 s on 4 vCPUs (AMD EPYC).", "PBE0-D3(BJ) single points of the two unrelaxed fragments, in the DFT code (4 atoms): 13 s on 4 vCPUs (AMD EPYC)."]}